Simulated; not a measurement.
{"series": "Capture at the levels of Ge_Si–Mg_Si in β-Si₃N₄", "what_changes": "the charge", "about": "These values are gathered from the members' own records, and the series may have further members that aren't given here. A pair of members is compared in the methods that have both. The methods disagree on it if two put it in opposite orders, each by more than any stated margin, and it's otherwise too close to tell if one is within that margin. Signs are counted likewise. A percentage is null where the mean size is within the margin. Agreement between methods doesn't show that they're right.", "quantities": [{"quantity": "the level above the valence band, in eV", "methods_and_checks": ["DFT, in supercells of 120 to 224 sites, with the screened hybrid HSE06, r²SCAN with 1/ε∞ of exact exchange (DD-r²SCAN), the middle-range hybrid HISS and plain r²SCAN. Each has its own band edges and its own curves, along the line between the two charges' minima. A small v is a vacancy. HSE06's levels passed their lab check, missing 55 measured ones, mostly in Si, Ge and GaN, by 0.13 eV on average (10% of the gap), while HISS's and r²SCAN's failed it. HSE06's differences within a host missed by 0.14 eV, nearly their own mean size, its only three in oxides were about 0.4 eV too shallow, and no gate oxide or silicon nitride was checked."], "members": [{"member": "(+1/0)", "HSE06": 0.03, "DD-r²SCAN": 0.59, "HISS": 0.47}, {"member": "(0/-1)", "note": "Its own record has further notes. It's outside the gap in r²SCAN.", "HSE06": 0.65, "DD-r²SCAN": 0.85, "HISS": 0.93, "r²SCAN": -0.2}, {"member": "(-1/-2)", "note": "Its own record has further notes.", "HSE06": 1.54, "DD-r²SCAN": 2.14, "HISS": 2.03, "r²SCAN": 1.03}], "agreement": {"margin": 0.03, "all methods": {"on_each_pair's_order": {"agree": 3, "disagree": 0}}, "DD-r²SCAN against HSE06": {"on_each_member's_sign": {"disagree": 0}, "on_each_pair's_order": {"agree": 3, "disagree": 0}, "mean_difference": 0.453, "mean_absolute_difference_as_percent_of_the_mean_size": 61.3, "mean_absolute_difference_in_changes_between_members_as_percent_of_their_mean_size": 26.5}, "HISS against HSE06": {"on_each_member's_sign": {"disagree": 0}, "on_each_pair's_order": {"agree": 3, "disagree": 0}, "mean_difference": 0.403, "mean_absolute_difference_as_percent_of_the_mean_size": 54.5, "mean_absolute_difference_in_changes_between_members_as_percent_of_their_mean_size": 13.9}, "r²SCAN against HSE06": {"on_each_pair's_order": {"disagree": 0}, "mean_difference": -0.68, "mean_absolute_difference_as_percent_of_the_mean_size": 62.1, "mean_absolute_difference_in_changes_between_members_as_percent_of_their_mean_size": 38.2}}}, {"quantity": "the mean of the two charges' relaxation energies, in eV", "methods_and_checks": ["DFT, in supercells of 120 to 224 sites, with the screened hybrid HSE06, r²SCAN with 1/ε∞ of exact exchange (DD-r²SCAN), the middle-range hybrid HISS and plain r²SCAN. Each has its own band edges and its own curves, along the line between the two charges' minima. A small v is a vacancy. These missed their lab check: 20 in HSE06, mostly in GaN, were too large by 0.17 eV on average (53% of their mean), as an offset and not a factor, though changes within a host were good to 28%."], "members": [{"member": "(+1/0)", "note": "HSE06's, DD-r²SCAN's and HISS's rest on an extended curve.", "HSE06": 0.66, "DD-r²SCAN": 0.83, "HISS": 0.95}, {"member": "(0/-1)", "note": "Its own record has further notes. r²SCAN's rests on an extended curve. In HSE06, DD-r²SCAN and HISS the relaxation energy of Ge_Si–Mg_Si(0) is from a calculated point that the curves leave out, where the carrier has partly spread.", "HSE06": 2.53, "DD-r²SCAN": 2.76, "HISS": 3.1}, {"member": "(-1/-2)", "note": "Its own record has further notes. r²SCAN's rests on an extended curve.", "HSE06": 0.83, "DD-r²SCAN": 0.92, "HISS": 0.97, "r²SCAN": 0.7}]}, {"quantity": "the classical barrier to capturing a hole, in eV, where the level is in the gap and the curves give one under 2.5", "methods_and_checks": ["DFT, in supercells of 120 to 224 sites, with the screened hybrid HSE06, r²SCAN with 1/ε∞ of exact exchange (DD-r²SCAN), the middle-range hybrid HISS and plain r²SCAN. Each has its own band edges and its own curves, along the line between the two charges' minima. A small v is a vacancy. These missed their lab check: half of 16 in HSE06 were 0.12 to 2.3 eV where the measured activation energy is under 0.09, so a high one doesn't show that the real capture is slow."], "members": [{"member": "(+1/0)", "note": "HSE06's, DD-r²SCAN's and HISS's rest on an extended curve.", "DD-r²SCAN": 0.01, "HISS": 0.06}, {"member": "(0/-1)", "note": "Its own record has further notes. HSE06's and DD-r²SCAN's rest on an extended curve."}, {"member": "(-1/-2)", "note": "Its own record has further notes. HSE06's, DD-r²SCAN's, HISS's and r²SCAN's rest on an extended curve.", "r²SCAN": 0.07}]}]}